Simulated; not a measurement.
{"formula": "Pb3V4O3F19", "space_group": "Cc", "property": "effective masses", "method": {"name": "r²SCAN+U without spin–orbit coupling or phonons, as the bare bands' conductivity masses, averaged over each edge's carriers at 300 K", "program": "The DFT code and BoltzTraP2 26.3.1"}, "notes": ["A carrier's mass is the harmonic mean over directions.", "The distance to the next band is the least at one k-point, among the states within 0.1 eV of the edge.", "A density-of-states mass is that of one band with both spins which would hold as many carriers.", "The moments are held in their order, which a real crystal may have lost at 300 K. Another order, even of nearly the same energy, can halve or double a heavy mass.", "Values are capped at 50 mₑ. A heavier mass is only rough, and the interpolation's noise can make it far too light.", "These masses can depend strongly on the U, and with the same U two codes differed by a quarter in one of our tests. Real carriers in such a crystal may hop as small polarons, which are left out.", "Coordinates of k are in the reciprocal axes of the conventional cell.", "The remaining notes are on the crystal's structure and ground state.", "In our tests on five chlorides and bromides, the gap in r²SCAN with a U was up to 1.5 eV too narrow. We have tested no fluoride, whose gap may be several eV too narrow.", "r²SCAN+U can choose the wrong magnetic order, or give one to a crystal that really has none.", "A U can give moments to a compound with one d electron that really has none, as it does the metal SrVO₃, and VO₂, whose ions really pair.", "With a U, an order of the d orbitals can distort a crystal far more than it really does."], "caution": "Some of these results are doubtful; see the notes after them.", "structure": {"cell": {"a": 10.189, "b": 17.669, "c": 8.97, "beta": 90.79}, "sites": [["Pb", "4a", 0, 0.037, 0], ["Pb", "4a", 0.0759, 0.2686, 0.0163], ["Pb", "4a", 0.1941, 0.3079, 0.5105], ["V", "4a", 0.1951, 0.4643, 0.169], ["V", "4a", 0.2387, 0.1172, 0.6732], ["V", "4a", 0.3456, 0.1494, 0.1768], ["V", "4a", 0.4269, 0.3329, 0.8905], ["O", "4a", 0.0915, 0.4937, 0.7625], ["O", "4a", 0.3348, 0.0764, 0.2712], ["O", "4a", 0.3558, 0.0854, 0.7654], ["F", "4a", 0.0173, 0.0998, 0.283], ["F", "4a", 0.0742, 0.1786, 0.5186], ["F", "4a", 0.0984, 0.0689, 0.763], ["F", "4a", 0.0992, 0.419, 0.0256], ["F", "4a", 0.1889, 0.201, 0.7742], ["F", "4a", 0.1985, 0.3705, 0.2596], ["F", "4a", 0.2025, 0.1366, 0.0494], ["F", "4a", 0.2147, 0.0485, 0.5277], ["F", "4a", 0.2439, 0.457, 0.5438], ["F", "4a", 0.2451, 0.2196, 0.2695], ["F", "4a", 0.2796, 0.3439, 0.7692], ["F", "4a", 0.3322, 0.182, 0.5488], ["F", "4a", 0.3403, 0.2677, 0.0111], ["F", "4a", 0.3502, 0.4823, 0.2692], ["F", "4a", 0.3679, 0.4125, 0.0135], ["F", "4a", 0.4258, 0.3335, 0.4831], ["F", "4a", 0.4585, 0.1264, 0.0323], ["F", "4a", 0.4869, 0.1977, 0.2667], ["F", "4a", 0.4866, 0.2523, 0.7767]], "relaxed_in": "r²SCAN+U (U = 1 eV on V)", "starting_structure": "a calculated one from the Materials Project"}, "values": {"electron_mass_mₑ": "over 50", "electron_masses_by_direction_mₑ": {"along b": "over 50", "at 9° from [10−1]": "over 50", "at 2° from [101]": "over 50"}, "electron_density_of_states_mass_mₑ": 18, "effective_density_of_conduction_states_at_300_K_per_cm3": 1.9e+21, "conduction_bottom_at": "zone-boundary point k = (0.5, 0.5, 0)", "distance_to_the_next_conduction_band_of_its_spin_eV": 0.0, "distance_to_the_conduction_bottom_of_the_other_spin_eV": 0.24, "hole_mass_mₑ": 26, "hole_masses_by_direction_mₑ": {"along [101]": 9.1, "along b": "over 50", "at 8° from [10−1]": "over 50"}, "hole_density_of_states_mass_mₑ": 10, "effective_density_of_valence_states_at_300_K_per_cm3": 8.1e+20, "valence_top_at": "zone-boundary point k = (0.5, 0.5, −0.5)", "distance_to_the_next_valence_band_of_its_spin_eV": 0.0, "distance_to_the_valence_top_of_the_other_spin_eV": 1.77}, "ground_state": {"method": "r²SCAN+U", "program": "dft", "energy_above_hull_meV_per_atom": 0, "magnetic_order": "ferromagnetic", "kind_of_order_is_decided_in_this_method": false}, "notes_on_the_results": {"notes": ["The conduction band comes within 0.02 eV of its bottom at the zone-boundary point k = (0.5, 0.5, −0.5) too.", "Electrons, whose edge lies at the zone-boundary point k = (0.5, 0.5, 0): 110 mₑ along b, 120 at 9° from [10−1] and 510 at 2° from [101], with a harmonic mean of 160. Their band comes within 0.02 eV of that edge at the zone-boundary point k = (0.5, 0.5, −0.5), where the gap counts as direct. Their density-of-states mass, that of one band with both spins which would hold as many carriers as all their valleys do, is 17.8 mₑ. At the edge's own wavevector, the next band of its spin lies 0.03 eV higher. Among the states within 0.1 eV of the edge, that vertical distance falls to zero. The other spin's edge lies about 0.24 eV higher.", "Holes, whose edge lies at the zone-boundary point k = (0.5, 0.5, −0.5): 9.05 mₑ along [101], 300 along b and 810 at 8° from [10−1], with a harmonic mean of 26.1. Their density-of-states mass, that of one band with both spins which would hold as many carriers as all their valleys do, is 10.2 mₑ. At the edge's own wavevector, the next band of its spin lies 0.08 eV lower. Among the states within 0.1 eV of the edge, that vertical distance falls to zero. The other spin's edge lies about 1.77 eV lower.", "The gap of these bands, 1.48 eV, is well under HSE06's, 3.38, but HSE06 can overstate the gaps of such compounds, so either may be the nearer.", "The interpolation failed our checks on a uniform k-mesh of 64 points, so these masses are from one of 192, with any finer points near the band edges.", "The remaining notes are on the crystal's structure and ground state.", "The crystal's relaxation began in space group P31c with 58 atoms in the primitive cell, and didn't keep that symmetry.", "The magnetic order is undecided, since the lowest states are too close to rank with confidence. The spins lie 7.4 Å or more apart and hardly couple, so they would be paramagnetic at all but the lowest temperatures."], "on_the_method": {"known_error": "We have no test on magnets or on bands as narrow as its electrons' and holes', whose masses depend strongly on the functional and the U, and whose real carriers often hop as small polarons."}}, "run_times": {"this_property": ["r²SCAN+U single point with band energies, 17 runs (58 atoms, 60 k-points, spin-polarised): from 1.7 min (bands at 2 k-points) to 9.1 min (bands at 160 k-points) on 16 vCPUs (AMD EPYC), summing to 1.7 h.", "BoltzTraP2, band interpolation and Boltzmann transport, 2 runs (58 atoms, 18 bands): 4 s (94 irreducible k-points) and 7 s (743 irreducible k-points) on 4 vCPUs (AMD EPYC).", "Together these used 28 vCPU-hours."]}}